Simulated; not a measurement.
{"formula": "Sr2CoO4", "space_group": "Cmce", "property": "magnetocrystalline anisotropy and orbital moments", "method": {"name": "r²SCAN with spin–orbit coupling, in the projected form, by second variation, without the spins' canting", "program": "dft", "known_error": "Our tests hardly cover such a crystal, and so don't give its error. r²SCAN has no unique form for spins that can tilt. On 60 random magnets with small cells, in the DFT code but with older PAW data and coarser k-meshes, the spin–orbit part in its multicollinear form, which we trust less, differed from the projected form's by a median of 21%, and had the other sign for 6."}, "notes": ["These values belong to the calculated collinear order, which may well not be the real one, and another order would have others.", "The anisotropy is for 0 K, and includes the dipolar energy. We haven't tested the orbital moments against measurements.", "An element's sites are numbered as they come in the structure.", "The remaining notes are on the crystal's structure and ground state.", "In our tests on oxides, the gap in r²SCAN with a U missed measured ones by 0.5 eV on average, and was about as often too wide as too narrow.", "r²SCAN+U can choose the wrong magnetic order, or give one to a crystal that really has none."], "caution": "Some of these results are doubtful; see the notes after them.", "structure": {"cell": {"a": 12.538, "b": 5.415, "c": 5.415}, "sites": [["Sr", "8d", 0.3552, 0, 0], ["Co", "4a", 0, 0, 0], ["O", "8d", 0.1585, 0, 0], ["O", "8f", 0, 0.2301, 0.2301]], "relaxed_in": "r²SCAN+U (U = 2.3 eV on Co)", "starting_structure": "a calculated one from the Materials Project"}, "values": {"anisotropy_constant_MJ_per_m3": 0.0043, "anisotropy_energy_meV_per_magnetic_atom": 0.0025, "hard_axis": "a", "direction_is_clear_of_the_known_error": false, "spin_magnetisation_T": 0.38, "orbital_moments_μB": {"spins along b": {"Co": 0.055}, "spins along c": {"Co": 0.055}}}, "ground_state": {"method": "r²SCAN+U", "program": "dft", "energy_above_hull_meV_per_atom": 0, "magnetic_order": "ferromagnetic", "kind_of_order_is_decided_in_this_method": false}, "notes_on_the_results": {"notes": ["These values may be far off, even in sign, since it is an insulator whose Co has 4 of one spin's d orbitals, and 1 of the other's, over 80% full.", "Spin–orbit coupling is added to the collinear state by second variation. In r²SCAN the spin moments within atomic spheres are Co 2.19, O2 0.27 μB. This calculation leaves out the U, so its moments and gap differ from the ground state's. Without spin–orbit coupling, and on a rough k-mesh, the gap is about 0.4 eV.", "The easiest direction comes out as b. Spins along c cost 0.002 meV per magnetic atom more, and along a, the hardest, 1.023. The barrier between the first two is K = 0.004 MJ/m³, to within about 0.001 from the k-points and their smearing. K is less than semilocal functionals usually miss by in an insulator, so which direction is easier isn't settled.", "In meV per magnetic atom, the energy along c less that along b is made of +0.0025 from spin–orbit coupling in second variation and +0.0000 from the dipolar fields between the atoms (without a sample's shape). Half the change in each element's spin–orbit energy is Sr +0.0000, Co +0.0023, O +0.0002. That splits what two elements cause together equally between them, and would add up to the first part if second order were exact.", "Orbital moments are means over a site's atoms, projected on orthogonalised (Löwdin) atomic orbitals, in second variation, and positive where parallel to the atom's spin.", "The anisotropy field 2|K|/M would be 0.0283 T and the hardness 0.19, but no field, magnetic hardness or energy product is given as a value, since K's sign isn't settled.", "The dipolar part is summed over the spin density of the run without spin–orbit coupling. It leaves out each atom's field on itself, taking an atom to be all the points that lie nearest to it.", "In its projected form, r²SCAN sees the spin density only along the direction that is being tested, so a tilt of the spins away from that direction has no exchange field. Symmetry lets the spins cant when they lie along some of these directions. The projected form leaves out the energy of that canting, which can exceed the whole anisotropy, and reverse its sign. Second variation in the multicollinear form, which includes canting but can also give an ion a false anisotropy, above all one of spin ½, would make the whole energy along c less that along b +0.0020 meV per magnetic atom, in place of +0.0025.", "The finest k-mesh has 600 points, with a smearing of 0.05 eV. The directions are compared by their free energies at that smearing. The PAW data and the cutoff, of 594 eV, are the defaults of the DFT code.", "The remaining notes are on the crystal's structure and ground state.", "The crystal's relaxation began in space group C2/m with 28 atoms in the primitive cell, and ended within 0.03 Å of the higher symmetry of space group Cmce.", "The magnetic order is undecided, since the lowest states are too close to rank with confidence."]}, "run_times": {"this_property": ["r²SCAN single point (28 atoms, 75 k-points, spin-polarised): 41 s on 8 vCPUs (Intel Xeon).", "NumPy and SciPy, dipolar sum over the spin density: 21 s on 8 vCPUs (Intel Xeon).", "r²SCAN single point with force-theorem magnetic anisotropy, continued from the converged state, 2 runs (28 atoms, 75 k-points, 600-point k-mesh for the non-self-consistent bands, spin-polarised): 7.0 to 8.0 min each on 8 vCPUs (Intel Xeon).", "Together these used 2.1 vCPU-hours."]}}